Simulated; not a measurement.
{"formula": "In2Se3", "space_group": "Cc", "property": "point defect", "of": {"defect": "F on Se's site", "site": ["Se", "4a", 0.1249, 0.4243, 0.3517]}, "method": {"name": "r²SCAN+rVV10 supercell at one k-point, searched from several starting structures in PBEsol, corrected for its size, and set against HSE06's band edges", "program": "VASP 6.6.1, with our DFT code for the band edges and the permittivity, and pydefect 0.10.1 for the correction"}, "notes": ["Charges from +1 to −1 were calculated, in a supercell of 50 atoms whose images lie 11.6 Å apart. There, at one mean-value k-point, away from Γ, VASP relaxed 13 defect structures with PBEsol, and then, with r²SCAN+rVV10, the best at each charge that the defect held. A relaxation stops, often at its first step in the second functional, once it is predicted to gain under 4 meV more in the first or 8 meV in the second, and that gain is counted. One that runs out of steps may have up to 50 meV left. The size correction (after Kumagai and Oba) uses a static permittivity of 9.7 to 13.5 by axis. Of three sites it is on the one that is lowest at a charge of +1, by 0.66 and 0.72 eV in PBEsol. Its other charges were started only there, and on another site its levels may differ.", "Only the nearest neighbours are listed, so longer bonds may be left out."], "caution": "Some of these results are doubtful; see the notes after them.", "structure": {"cell": {"a": 7.093, "b": 12.275, "c": 7.077, "beta": 109.23}, "sites": [["In", "4a", 0, 0.0847, 0], ["In", "4a", 0.0281, 0.2558, 0.5036], ["Se", "4a", 0.1249, 0.4243, 0.3517], ["Se", "4a", 0.138, 0.2669, 0.8956], ["Se", "4a", 0.1781, 0.0801, 0.3912]], "relaxed_in": "r²SCAN+rVV10", "starting_structure": "a calculated one from the Alexandria database"}, "values": {"host_band_gap_eV": 1.48, "stable_charges": null, "transition_levels": [{"charges": "+1/0", "above_valence_band_eV": null, "below_conduction_band_eV": null}, {"charges": "0/-1", "above_valence_band_eV": null, "below_conduction_band_eV": null}], "formation_energy_with_fermi_level_at_valence_band_top_eV": {"+1": -0.17, "0": null, "-1": 2.48}, "formation_energy_with_fermi_level_in_mid_gap_eV": null, "growth_for_these_energies": {"favours_the_defect": "most", "chemical_potentials_from_elements_at_0_K_eV": {"F": -3.58, "Se": -0.71}, "in_equilibrium_with": ["solid InF₃ from the Materials Project", "solid InSe from the Materials Project"]}, "unpaired_electrons": {"+1": 0, "0": 1, "-1": 0}}, "ground_state": {"method": "r²SCAN+rVV10", "program": "our DFT code", "energy_above_hull_meV_per_atom": 9, "magnetic_order": "none"}, "repeats": [{"of": "the study of a defect", "report": ["Where the record gives no value, any figure that this repeat has for it isn't a value either.", "With r²SCAN+rVV10, our DFT code recomputed the charge states that are stable or nearly so, on VASP's structures, with its own PAW files and elemental energies. The conditions of growth, the permittivity and HSE06's shift of the band edges weren't recomputed. Our DFT code's orbitals weren't examined, so VASP's runs decide which states count, and which of them move with a band edge. VASP's values are in brackets. Counting from the valence-band top, it has (+1/0) at 1.28 eV (1.27 eV); (0/−1) at 1.39 eV (1.38 eV). The defect's formation energy in mid-gap is 0.58 eV (0.58 eV), and its emission peaks at 0.55 eV (0.55 eV). The band is 0.47 eV wide (0.47 eV) at 300 K, but that keeps the phonons' energy from VASP's forces. The light is that of the transition that was picked from VASP's levels, and its relaxation is 0.72 eV (0.72 eV).", "The light's figures are only for information in both codes.", "The repeat doesn't remove any doubt that the notes give."], "run_times": {"this_calculation": ["Our DFT code, r²SCAN+rVV10 single point, 5 runs (50 atoms, 1 k-point): from 38 s (charged cell) to 1.7 min (spin-polarised) on 4 vCPUs (Intel Xeon), summing to 4.8 min.", "pydefect, finite-size charge corrections, 3 runs: 2 s each on 4 vCPUs (Intel Xeon), summing to 6 s.", "Our DFT code, r²SCAN+rVV10 single point with band energies, 3 runs (10 atoms, 4×4×4 k-mesh): from 29 s (bands at 15 k-points) to 40 s (bands at 26 k-points) on 4 vCPUs (Intel Xeon), summing to 98 s.", "Together these used 26 vCPU-minutes."]}}], "notes_on_the_results": {"notes": ["Aligned by the mean electrostatic potential, HSE06's valence-band top lies 0.29 eV below r²SCAN+rVV10's, and its conduction-band bottom 0.19 eV above r²SCAN+rVV10's, whose gap is 1.00 eV with the supercell's settings. Unless it is said below, a deep level stays put while those edges move, so its depth changes by that edge's shift.", "At a charge of +1, it has 2 In at 2.15 Å, where Se had 2 In at 2.52 Å, and lies 1.1 Å off the site. At a charge of −1, it has 2 In at 2.04 to 2.38 Å, where Se had 2 In at 2.52 Å, and lies 1.0 Å off the site, and one In atom has moved 1.1 Å towards the defect's site. At a charge of 0 the defect has the localised electron. 39% of its orbital is on one In, with 37% in all on three Se nearby. The In's bond to F, of 2.14 Å, lengthens by 0.15 Å, and its 3 bonds to Se, of 2.59 Å, lengthen by between 0.17 and 0.20 Å. The In moves 0.42 Å relative to those neighbours.", "The following capture's numbers are only for information, and aren't settled, since the energy of one of its two charges isn't. At a charge of 0 the defect can capture a hole from the valence-band top, which frees 1.27 eV. The atoms then move, by 8.3 amu^½ Å in mass-weighted distance, and give 0.72 eV to phonons, so the emission peaks at 0.55 eV. Of that relaxation, 0.08 eV is the correction for the cell's size, mostly for the ions' polarisation beyond it. The motion and its forces are only those within the cell. By the forces that set off that motion, the phonons' mean energy is 22 meV, and so the Huang–Rhys factor is 33. That makes the band 0.30 eV wide at half its height in the cold, and 0.47 eV at 300 K. The two states' parabolas cross 0.11 eV up, which is the classical barrier to capture without light. Any error in HSE06's gap passes into these energies.", "At a charge of 0 the electron is loosely trapped. In our tests such ones came out up to 1.1 eV deeper than in HSE06, so that charge's energy and levels aren't settled. That charge may be the lowest in mid-gap, so the energy there isn't settled.", "These numbers aren't settled, and are only for information. The charges that came out stable are +1, 0 and −1. With the Fermi level at the valence-band top, the formation energy came out at 1.10 eV at a charge of 0. A localised carrier's energy is from an orbital of the distorted cell without it, and moves with its band edge from r²SCAN to HSE06. Counted from the valence-band top, the runs put the level (+1/0) at 1.27 eV and the level (0/−1) at 1.38 eV. In mid-gap the formation energy came out at 0.58 eV.", "F₂ is taken as no richer than at 1000 K and 1 bar, and all else is at 0 K. With the Fermi level less than 0.17 eV above the valence-band top its energy is below zero, so it would form until it had pushed the Fermi level back.", "The remaining notes are on the crystal's structure and ground state.", "The crystal lies 9 meV per atom above another structure of this formula, one built by analogy with a form of In₂S₃, in space group I4_1/amd.", "At its size, the gap in r²SCAN+rVV10 is typically 20 to 40% too narrow, by our tests, and can be under half the real one."], "on_the_method": {"known_error": "Twenty donors' levels were 0.15 eV from measured ones on average, but the seven deeper than 0.1 eV were 0.4 off and the worst 1.4; formation energies were 0.5 eV off for Schottky and Frenkel pairs, nearly all in halides, and a like calculation of neutral oxygen vacancies was 0.8 eV off."}}, "run_times": {"this_property": ["Our DFT code, r²SCAN single point, 2 runs (10 atoms): 14 s (36 k-points) and 36 s (135 k-points) on 4 vCPUs (AMD EPYC).", "Our DFT code, r²SCAN single point with band energies, 2 runs (10 atoms, 36 k-points): 15 s (bands at 5 k-points) and 38 s (bands at 64 k-points) on 4 vCPUs (AMD EPYC).", "Our DFT code, HSE06 single point (10 atoms, 4×4×4 k-mesh): 2.8 min on 16 vCPUs (AMD EPYC).", "Our DFT code, r²SCAN single point with band energies (10 atoms, 4×4×4 k-mesh, bands at 4 k-points): 24 s on 4 vCPUs (AMD EPYC).", "Our DFT code, r²SCAN DFPT Γ-point phonons, permittivity and Born charges with their ground state (10 atoms, 100 k-points, further k-points of its own for the field's response): 2.2 min on 16 vCPUs (AMD EPYC).", "pydefect, finite-size charge corrections, 16 runs: 2 to 3 s each on 4 vCPUs (AMD EPYC), summing to 43 s.", "Its runs, timed or not, include those on the perfect crystal, and any on an element, but not those behind its hull of competing phases."]}}